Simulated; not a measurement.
{"formula": "Th2RuB10", "space_group": "Pbam", "property": "optical response and colour of a metal", "method": {"name": "r²SCAN", "program": "dft", "known_error": "In our tests on 21 metals, its reflectance near 633 nm missed the measured one by 4 percentage points in the median, but by 19 to 28 in copper, TiN and AuAl₂, and in an earlier test by 38 in VN."}, "notes": ["The spectrum is that of independent particles, without local fields or spin–orbit coupling. The free electrons' damping isn't calculated, but taken as 0.1 eV. The transitions between bands are smeared by 0.1 eV, and their lifetimes, which would smooth peaks and dips, are left out.", "A reflectance is a flat surface's at normal incidence, and the colour is that of its mirror reflection in daylight. They and ε are means over polarisations. The film is free-standing and has that mean ε, and the sunlight is AM1.5G. The sphere is far smaller than the wavelength, and a value for a range is a mean over photon energy. The dip is the lowest clear local minimum from 390 to 750 nm, and its place is only rough.", "The lowest plasmon is taken as the first energy at which ε₁ rises through zero with an ε₂ under 2, or under 5 if that zero is sharp. The strongest peak of energy loss can lie far higher. Over 8 eV ε₁ often grazes zero, so the plasmon can be many eV wide, and another zero could have counted. Its energy hasn't been tested against measurement."], "values": {"unscreened_plasma_energy_of_free_electrons_eV": 3.23, "least_unscreened_plasma_energy_over_polarisations_eV": 2.79, "polarisation_of_plasmon_and_onset": "along c", "lowest_plasmon_eV": 18.07, "interband_onset_eV": null, "reflectance_percent": {"450 nm": 38, "550 nm": 35, "633 nm": 38, "650 nm": 38}, "permittivity_at_633_nm": {"ε1": 5.3, "ε2": 11}, "dip_in_reflectance": {"wavelength_nm": 520, "reflectance_percent": 35}, "interband_ε2": {"0.5 eV": 40, "0.75 eV": 24, "1 eV": 20, "1.25 eV": 17, "1.5 eV": 13, "2 eV": 11, "3 eV": 11, "5 eV": 10}, "colour_CIELAB": {"L*": 66, "a*": 4, "b*": -2, "C*": 4}, "sunlight_absorbed_by_an_opaque_piece_percent": 54, "daylight_through_a_10_nm_film_percent": 40, "width_of_hyperbolic_range_eV": 0.0, "absorption_of_a_small_sphere_in_water_um2_per_um3": {"400 to 700 nm": 12, "700 to 1350 nm": 8.7}, "mean_interband_ε2_from_800_to_2500_nm": 21}, "structure": {"cell": {"a": 5.731, "b": 11.453, "c": 4.197}, "sites": [["Th", "4g", 0.2172, 0.3688, 0], ["Ru", "2b", 0, 0, 0.5], ["B", "4h", 0.0589, 0.1927, 0.5], ["B", "4h", 0.1189, 0.5426, 0.5], ["B", "4h", 0.1319, 0.6968, 0.5], ["B", "8i", 0.2206, 0.1186, 0.1994]], "relaxed_in": "r²SCAN", "starting_structure": "a guess, made by putting other elements into another crystal's structure, and relaxing or resizing it with learned potentials"}, "ground_state": {"method": "r²SCAN", "program": "dft", "energy_above_hull_meV_per_atom": 0, "magnetic_order": "none"}, "notes_on_the_results": {"notes": ["The free electrons' plasma energy is 3.23 eV (2.9 along a, 2.8 along b and 3.9 along c). The plasmon is given for light polarised along c, where the crystal conducts best. That polarisation's ε₁ first rises through zero at 1.67 eV, but with an ε₂ of 6.0 that is too damped to count as a plasmon. The lowest zero that is sharp, or has little loss, is the plasmon at 18.07 eV.", "Up to 8 eV, the mean ε₂ of the transitions between bands has a local peak of 13 at 3.5 eV. For light polarised along c, the ε₂ of the transitions between bands is already over 1 at 0.3 eV, the lowest energy that is looked at, so no onset is given. A clear window, in which it stays under 1 just above the plasmon, is looked for only where the plasmon lies under 5 eV.", "At 633 nm, by axis, ε is 5.3 + 14i along a, 4.7 + 13i along b and 5.9 + 6.2i along c. Depending on the polarisation, it reflects 43% along a, 42% along b and 28% along c, a contrast of 15 points.", "Between 0.5 and 5 eV, a small sphere of it in water absorbs with its most prominent peak at 1.64 eV, where its cross-section for each volume is 13 μm² per μm³ and ε is −0.56 + 6.3i for the polarisation that absorbs most. By 5 eV that cross-section has risen further, to 45. The sphere's plasmon needs ε₁ near −3.5 and a small ε₂.", "From 0.56 eV to 1.66 eV, ε₁ is negative for one polarisation and positive for another, and that is the widest of several such stretches. But to count as hyperbolic it has to be larger in size than ε₂ in both, and no such range is 0.05 eV wide. Within that stretch it comes nearest at 0.92 eV, where ε is 12 + 22i along a, 3.9 + 27i along b and −24 + 19i along c."]}, "run_times": {"this_property": ["r²SCAN single point with independent-particle optics (26 atoms, 216 k-points, 222 bands, k·p interpolation between the k-points): 84 s on 16 vCPUs (Intel Xeon)."]}}